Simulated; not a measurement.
{"material": "amorphous SiO₂/largely crystalline HfO₂ with an oxide layer of 50% Mo and 50% P", "family": "dipole layers between amorphous silica and largely crystalline hafnia", "design": {"dopant": "Mo", "codopant": "P", "share": 50}, "added_cations_1e14_per_cm2": {"Mo": 3.63, "P": 3.63}, "method": "Learned potentials made this structure. NEP89 quenched the two films, and PET-MAD relaxed them, and then, with every mass set to 25 u, melted the middle of the stack at 5000 K, held it at 3200 K for 4.5 ps, cooled it to 1400 K in 9 ps and then to 100 K, and relaxed it. r²SCAN at 500 eV (PAW, Γ point, dipole correction) then relaxed it for up to 12 steps, towards 0.12 eV/Å. Atoms tagged 0 stayed where the potentials put them, and those tagged 2 moved as one body. The undoped stacks' and crystalline oxides' values were calculated beforehand in the DFT code, with the same PAW files. A threshold shift is the vacuum step of a blank, which is the same stack with a layer of HfO₂, less this stack's. In trials with P alone, no chain of bonds joined the silica to the hafnia in 3 of 16 cells. The shift of such a cell is that of two separate faces with the oxide between them, and not of a bonded gate stack.", "check_against_measurements": "This method missed its check: for six elements, differences between mean shifts were 0.32 V off, where 0.25 was allowed and predicting no change gives 0.44. That supports a large change's direction, and not its size. The other quantities are unchecked. No measured shift was compared for Mo. No measured shift was compared for P.", "limits": "There is no silicon channel, gate metal or fixed charge, and the layer was put at the interface by hand. The potentials have no explicit long-range electrostatics. PET-MAD's energies favour large dipoles more than r²SCAN's do, so it probably exaggerates differences between layers. The slab's free faces can set its gap. The melt's height is fixed by an assumed volume for each oxide, which the added thickness mostly repeats.", "note": "This is one small glass. Its step scatters from glass to glass by 0.6 to 1.2 V, depending on the layer, so only the mean of many is a prediction. A state's shares are as the DFT code divides it among the atoms, and another division would give other shares.", "zero_of_the_shifts": "The blank only adds HfO₂ to HfO₂, which should shift nothing, yet its vacuum step lies 0.26 ± 0.05 V from that of the stack with no layer, for an unknown cause. So the zero of these shifts is unsure by about that much, and those from the blank were mostly more negative than the measured ones.", "threshold_shift_of_all_cells_V": {"mean": -0.335, "standard_error": 0.084, "cells": 124, "mean_from_the_stack_with_no_layer": -0.061}, "r2SCAN": {"vacuum_step_hafnia_less_silica_eV": -1.304, "slab_gap_eV": 2.338, "highest_filled_state_shares": {"O": 0.95, "Si": 0.0, "Hf": 0.05, "Mo": 0.0, "P": 0.0}, "lowest_empty_state_shares": {"O": 0.36, "Si": 0.0, "Hf": 0.06, "Mo": 0.57, "P": 0.0}, "threshold_shift_V": 0.009, "largest_force_left_eV_per_angstrom": 0.051, "dopants": {"Mo": {"effective_coordination_number": 3.75, "oxygen_bond_angstrom": 1.781, "share_of_its_oxygens_on_Si": 0.18, "share_of_its_oxygens_on_Hf": 0.41}, "P": {"effective_coordination_number": 3.92, "oxygen_bond_angstrom": 1.538, "share_of_its_oxygens_on_Si": 0.19, "share_of_its_oxygens_on_Hf": 0.62}}, "Si_O_Si_bridges": 46, "oxygens_on_one_Si": 5, "O_O_bonds": 0}, "structure_from_the_learned_potentials": {"cell_angstrom": [10.5, 10.5, 31.0], "elements": "O O Si O O O O Si O O O Si O O O Si O Si Si O O O O O O O Si O Si Si O O O Si O O Si O Si O Si O O O O Si O O Si O Si O O O O Si O O Si O O Si Si O O Si Si O Si Si O O O O Hf O O O O O O O O O Hf Hf O Hf Hf O O Hf O Hf O O O Hf O Hf Hf O O O O O O Hf Hf O O O Hf Hf O O Hf O Hf O O Hf O O O Hf O O O O Hf Hf O Hf O O O Hf O O O O Hf Hf Mo O O O O O O P Mo O O O O P O O O P O O O Mo O O O Mo P O O O", "tags": "100010011000011001001011001001101010111110011001111100111000010011110011221211122212221211122112112121212221221112121211222212211112221121112121111111111111111111111111111111", "positions_angstrom": [[6.478, 9.117, 10.048], [10.329, 9.98, 5.613], [3.38, 1.358, 6.316], [6.757, 5.049, 8.51], [0.663, 9.495, 10.191], [6.169, 8.656, 5.813], [4.841, 9.188, 7.995], [3.33, 9.73, 13.154], [4.634, 8.644, 13.407], [3.032, 5.545, 5.388], [8.821, 7.913, 5.689], [7.364, 7.682, 6.356], [7.902, 3.769, 6.541], [9.178, 5.852, 12.534], [4.679, 3.227, 12.766], [0.332, 0.782, 6.432], [10.494, 8.426, 7.722], [4.172, 2.076, 9.331], [10.331, 9.633, 8.811], [9.469, 2.91, 8.537], [8.968, 4.107, 10.726], [4.723, 3.605, 9.137], [5.608, 5.712, 13.5], [5.085, 0.752, 9.716], [10.488, 4.592, 6.833], [1.016, 7.548, 5.422], [10.181, 3.552, 9.821], [3.54, 8.05, 6.05], [9.413, 3.357, 6.977], [5.864, 7.328, 13.169], [4.625, 6.329, 9.448], [0.295, 0.471, 8.035], [0.487, 2.443, 10.667], [10.304, 8.426, 6.091], [1.153, 3.309, 20.743], [1.853, 0.997, 5.996], [0.528, 9.553, 11.814], [1.326, 10.301, 17.078], [3.505, 2.183, 12.27], [8.088, 9.443, 19.624], [0.513, 2.14, 12.261], [9.912, 2.078, 6.109], [6.963, 6.157, 6.053], [7.392, 3.854, 12.948], [0.771, 4.657, 9.298], [3.625, 4.202, 6.154], [1.872, 6.428, 7.554], [2.029, 9.247, 12.38], [7.791, 8.455, 9.408], [3.93, 8.717, 10.264], [5.527, 4.936, 9.549], [0.152, 0.546, 12.382], [3.558, 1.579, 7.923], [3.666, 2.724, 5.465], [6.067, 7.747, 14.992], [5.075, 9.646, 9.503], [3.937, 0.644, 12.676], [4.324, 0.111, 5.849], [2.386, 6.914, 6.07], [5.187, 4.408, 6.522], [7.48, 7.823, 7.956], [8.754, 7.35, 12.053], [4.714, 9.126, 6.394], [2.556, 3.998, 7.378], [9.945, 8.441, 12.294], [8.86, 4.26, 12.342], [5.871, 4.36, 12.614], [3.279, 2.227, 10.666], [6.7, 4.818, 6.899], [1.29, 4.928, 7.79], [2.848, 6.632, 11.262], [8.778, 9.721, 9.214], [6.365, 5.725, 25.548], [1.115, 8.479, 23.787], [1.276, 5.404, 21.307], [1.107, 5.751, 23.596], [2.638, 7.234, 21.301], [3.782, 4.114, 19.378], [9.186, 7.633, 17.332], [4.619, 8.48, 23.775], [4.618, 0.505, 23.59], [6.365, 0.474, 25.543], [3.737, 7.335, 19.115], [2.863, 5.726, 25.541], [9.868, 9.598, 24.084], [8.113, 1.762, 25.18], [2.916, 4.574, 22.047], [8.114, 7.01, 25.177], [1.459, 1.526, 21.826], [9.81, 1.761, 21.897], [6.893, 5.781, 17.101], [4.615, 1.763, 25.174], [4.614, 3.229, 23.785], [2.552, 6.534, 17.814], [6.343, 4.257, 21.996], [9.865, 8.163, 25.612], [0.991, 0.502, 20.181], [6.83, 2.428, 18.801], [6.363, 8.166, 25.599], [4.525, 0.249, 21.161], [4.615, 7.015, 25.169], [0.064, 7.061, 21.141], [6.363, 2.916, 25.608], [7.934, 3.954, 19.884], [1.111, 3.226, 23.784], [9.862, 5.721, 25.548], [8.121, 8.475, 23.787], [8.329, 0.183, 21.366], [9.86, 4.345, 24.077], [9.862, 2.914, 25.605], [4.935, 6.077, 20.899], [0.144, 2.43, 18.404], [7.875, 5.386, 21.369], [2.861, 4.347, 24.077], [1.174, 7.498, 16.718], [2.868, 8.165, 25.598], [2.023, 0.977, 18.51], [9.868, 0.473, 25.556], [9.696, 2.945, 20.332], [3.6, 0.257, 19.345], [2.862, 2.915, 25.604], [2.868, 9.598, 24.073], [8.12, 0.5, 23.599], [4.616, 5.75, 23.592], [9.922, 9.556, 21.943], [1.113, 1.762, 25.176], [2.869, 0.474, 25.541], [9.736, 4.611, 21.751], [1.305, 5.797, 19.252], [6.444, 10.278, 21.863], [4.547, 3.746, 21.221], [6.365, 4.347, 24.079], [8.111, 3.222, 23.784], [1.112, 7.012, 25.176], [8.362, 1.491, 19.862], [5.56, 2.099, 20.342], [8.112, 5.75, 23.595], [1.072, 8.835, 20.998], [9.943, 3.179, 12.938], [2.626, 9.997, 21.923], [1.11, 0.503, 23.595], [8.115, 2.873, 17.118], [6.371, 9.598, 24.074], [9.895, 6.859, 19.109], [0.078, 8.999, 16.741], [9.073, 10.154, 17.428], [0.067, 3.516, 15.677], [9.746, 5.09, 17.956], [6.965, 8.716, 17.434], [6.801, 0.541, 18.113], [3.804, 7.849, 16.652], [7.736, 9.83, 18.185], [7.529, 7.117, 16.305], [0.57, 8.546, 19.087], [8.417, 7.377, 10.444], [8.523, 6.486, 15.096], [3.438, 4.9, 17.066], [3.896, 3.681, 17.906], [7.403, 7.775, 12.855], [2.909, 2.549, 17.613], [6.007, 4.737, 11.05], [4.091, 7.301, 20.629], [5.193, 10.318, 16.162], [5.342, 7.232, 11.58], [4.731, 8.63, 20.939], [4.551, 8.926, 15.506], [2.01, 2.423, 12.874], [10.229, 9.178, 15.12], [8.153, 6.699, 20.01], [9.779, 3.492, 17.164], [4.074, 7.181, 10.696], [5.33, 3.266, 17.63], [3.01, 9.715, 14.761], [3.403, 2.013, 21.646]]}, "structure_after_r2SCAN": {"cell_angstrom": [10.5, 10.5, 31.0], "elements": "O O Si O O O O Si O O O Si O O O Si O Si Si O O O O O O O Si O Si Si O O O Si O O Si O Si O Si O O O O Si O O Si O Si O O O O Si O O Si O O Si Si O O Si Si O Si Si O O O O Hf O O O O O O O O O Hf Hf O Hf Hf O O Hf O Hf O O O Hf O Hf Hf O O O O O O Hf Hf O O O Hf Hf O O Hf O Hf O O Hf O O O Hf O O O O Hf Hf O Hf O O O Hf O O O O Hf Hf Mo O O O O O O P Mo O O O O P O O O P O O O Mo O O O Mo P O O O", "tags": "100010011000011001001011001001101010111110011001111100111000010011110011221211122212221211122112112121212221221112121211222212211112221121112121111111111111111111111111111111", "positions_angstrom": [[6.48, 9.122, 10.046], [10.329, 9.98, 5.613], [3.38, 1.358, 6.316], [6.757, 5.049, 8.51], [0.648, 9.492, 10.204], [6.169, 8.656, 5.813], [4.841, 9.188, 7.995], [3.283, 9.674, 13.233], [4.564, 8.566, 13.51], [3.032, 5.545, 5.388], [8.821, 7.913, 5.689], [7.364, 7.682, 6.356], [7.902, 3.769, 6.541], [9.156, 5.874, 12.579], [4.702, 3.168, 12.778], [0.332, 0.782, 6.432], [10.494, 8.426, 7.722], [4.182, 2.07, 9.332], [10.331, 9.633, 8.811], [9.469, 2.91, 8.537], [8.987, 4.139, 10.741], [4.723, 3.605, 9.137], [5.567, 5.666, 13.509], [5.107, 0.753, 9.699], [10.488, 4.592, 6.833], [1.016, 7.548, 5.422], [10.182, 3.561, 9.823], [3.54, 8.05, 6.05], [9.413, 3.357, 6.977], [5.833, 7.294, 13.253], [4.66, 6.342, 9.49], [0.295, 0.471, 8.035], [0.484, 2.453, 10.673], [10.304, 8.426, 6.091], [1.023, 2.912, 20.975], [1.853, 0.997, 5.996], [0.504, 9.56, 11.828], [1.197, 9.872, 17.336], [3.513, 2.135, 12.298], [7.877, 9.07, 19.883], [0.517, 2.155, 12.267], [9.912, 2.078, 6.109], [6.963, 6.157, 6.053], [7.404, 3.843, 12.951], [0.774, 4.66, 9.298], [3.625, 4.202, 6.154], [1.872, 6.428, 7.554], [1.995, 9.227, 12.412], [7.786, 8.446, 9.418], [3.95, 8.716, 10.286], [5.535, 4.93, 9.562], [0.147, 0.562, 12.388], [3.558, 1.579, 7.923], [3.666, 2.724, 5.465], [5.927, 7.601, 15.117], [5.08, 9.645, 9.501], [3.9, 0.597, 12.773], [4.324, 0.111, 5.849], [2.386, 6.914, 6.07], [5.187, 4.408, 6.522], [7.48, 7.823, 7.956], [8.71, 7.371, 12.113], [4.714, 9.126, 6.394], [2.556, 3.998, 7.378], [9.894, 8.48, 12.327], [8.869, 4.28, 12.359], [5.874, 4.324, 12.625], [3.306, 2.174, 10.688], [6.7, 4.818, 6.899], [1.29, 4.928, 7.79], [2.901, 6.637, 11.325], [8.779, 9.705, 9.215], [6.23, 5.358, 25.812], [0.98, 8.112, 24.051], [1.146, 5.014, 21.528], [0.971, 5.385, 23.86], [2.482, 6.875, 21.468], [3.61, 3.706, 19.636], [8.974, 7.237, 17.542], [4.483, 8.114, 24.04], [4.482, 0.139, 23.855], [6.23, 0.108, 25.807], [3.579, 7.023, 19.264], [2.727, 5.36, 25.806], [9.732, 9.232, 24.349], [7.978, 1.395, 25.444], [2.773, 4.21, 22.308], [7.978, 6.644, 25.442], [1.333, 1.136, 22.091], [9.684, 1.366, 22.175], [6.589, 5.511, 17.216], [4.48, 1.397, 25.438], [4.478, 2.863, 24.049], [2.43, 6.124, 17.99], [6.208, 3.935, 22.247], [9.729, 7.797, 25.876], [0.824, 0.117, 20.445], [6.69, 2.064, 19.079], [6.227, 7.8, 25.863], [4.378, -0.111, 21.425], [4.479, 6.649, 25.433], [-0.076, 6.656, 21.368], [6.227, 2.549, 25.873], [7.822, 3.569, 20.145], [0.975, 2.86, 24.048], [9.726, 5.355, 25.812], [7.985, 8.109, 24.051], [8.178, -0.21, 21.633], [9.725, 3.979, 24.342], [9.726, 2.547, 25.869], [4.742, 5.716, 21.062], [-0.022, 2.033, 18.658], [7.775, 5.016, 21.62], [2.726, 3.98, 24.342], [0.931, 7.071, 17.074], [2.733, 7.799, 25.863], [1.845, 0.581, 18.769], [9.733, 0.107, 25.821], [9.562, 2.535, 20.613], [3.428, -0.087, 19.622], [2.727, 2.548, 25.869], [2.732, 9.232, 24.338], [7.985, 0.133, 23.864], [4.48, 5.384, 23.856], [9.765, 9.16, 22.208], [0.978, 1.396, 25.441], [2.734, 0.108, 25.805], [9.616, 4.212, 22.018], [1.187, 5.421, 19.468], [6.295, 9.899, 22.138], [4.406, 3.393, 21.484], [6.229, 3.98, 24.343], [7.976, 2.856, 24.049], [0.976, 6.646, 25.44], [8.203, 1.107, 20.148], [5.423, 1.745, 20.628], [7.977, 5.383, 23.86], [0.897, 8.448, 21.244], [9.966, 3.208, 12.95], [2.47, 9.634, 22.181], [0.975, 0.137, 23.86], [7.937, 2.503, 17.391], [6.236, 9.232, 24.338], [9.775, 6.454, 19.286], [-0.108, 8.618, 17.023], [8.914, 9.78, 17.7], [-0.144, 2.943, 15.875], [9.65, 4.709, 18.068], [6.801, 8.388, 17.658], [6.653, 0.198, 18.36], [3.493, 7.329, 16.555], [7.564, 9.471, 18.442], [7.326, 6.828, 16.485], [0.318, 8.209, 19.355], [8.36, 7.386, 10.504], [8.268, 6.204, 15.231], [3.3, 4.466, 17.297], [3.734, 3.263, 18.168], [7.382, 7.764, 12.987], [2.746, 2.137, 17.869], [6.006, 4.718, 11.064], [3.925, 6.955, 20.794], [4.826, 9.788, 16.652], [5.378, 7.262, 11.63], [4.564, 8.276, 21.141], [4.292, 8.59, 15.632], [2.017, 2.424, 12.874], [10.069, 8.769, 15.394], [8.056, 6.274, 20.215], [9.62, 3.06, 17.385], [4.115, 7.191, 10.742], [5.17, 2.847, 17.907], [2.909, 9.605, 14.829], [3.265, 1.65, 21.931]]}, "run_times": ["melt and quench of 2 cells with the learned potential PET-MAD, 64 runs (174 atoms): 2,265 to 5,448 s each on 4 vCPUs (AMD EPYC, Intel Xeon).", "r²SCAN relaxation, 127 runs (174 atoms): 117 to 1,138 s each on 16 vCPUs (AMD EPYC, Intel Xeon).", "HSE06 single point, 4 runs (174 atoms): 547 to 857 s each on 16 vCPUs (AMD EPYC)."]}